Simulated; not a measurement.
{"material": "TiN(001) on ZrSi(210) (FeB structure)", "family": "metal films on silicides and a germanide", "design": {"metal": "TiN(001)", "substrate": "ZrSi(210)"}, "interface": "TiN(001) on ZrSi(210) (FeB structure)", "metal_structure": "rock salt", "model": "A clean film on a clean face, at 0 K. It is strained to a common cell with at least six of its atoms to a layer, and never to a smaller one or a multiple of that, even where the two lattices match, so it usually meets the face at many different sites. The work of adhesion is the work to part them, or twice the metal's surface energy if that is less. The contact angle follows from it by the Young–Dupré equation.", "method": "r²SCAN+rVV10 with PAW at 450 eV, in the DFT code. The learned potential PET-MAD searched for the face's reconstruction and the film's placing, and DFT relaxed the lowest that it found, with the ceramic's lower half held and the film's outer layers rigid. There is no dipole correction. Each material's crystal and surface energy, and an insulator's band edges, were calculated once beforehand, and aren't among this design's timed runs.", "check_against_measurements": {"summary": "No measurement of wetting was found for these crystals, so the values are unchecked. On insulating oxides and halides, the same method's changes were 0.73 J/m² off, against 0.84 for predicting none.", "properties": {}}, "known_limit": "The work to part is the strained film's, while the metal's surface energy is the unstrained one. The contact angle, the cap on the work of adhesion and any interface energy therefore mix the two, and may be biased where the strain changes the film's area by over 5%, as it does in this cell. The size of that bias wasn't calculated.", "warnings": ["The film is perfectly ordered, and none of its elements is let gather at a face. Its contact angle is only formal."], "work_of_adhesion_J_per_m2": 1.76, "work_to_part_J_per_m2": 1.76, "work_to_part_before_sides_relax_J_per_m2": 2.46, "work_to_part_by_PET_MAD_J_per_m2": 1.05, "given_back_as_sides_relax_J_per_m2": {"film": 0.52, "ceramic": 0.18}, "contact_angle_degrees": 91, "metal_surface_energy_J_per_m2": 1.78, "ceramic_surface_energy_mean_of_both_faces_J_per_m2": 1.79, "first_layer_above_highest_ceramic_atom_angstrom": 2.26, "first_layer_to_nearest_ceramic_atom": {"N–Si": {"least_angstrom": 2.49, "mean_angstrom": 3.11, "film_atoms": 13, "film_atoms_near_the_least": 3, "near_means_within_angstrom": 0.35}, "N–Zr": {"least_angstrom": 2.32, "mean_angstrom": 3.08, "film_atoms": 13, "film_atoms_near_the_least": 4, "near_means_within_angstrom": 0.35}, "Ti–Si": {"least_angstrom": 2.49, "mean_angstrom": 2.93, "film_atoms": 13, "film_atoms_near_the_least": 6, "near_means_within_angstrom": 0.35}, "Ti–Zr": {"least_angstrom": 2.88, "mean_angstrom": 3.14, "film_atoms": 13, "film_atoms_near_the_least": 8, "near_means_within_angstrom": 0.35}}, "in_the_top_angstrom_of_a_cell_of_the_bare_face": "4 Si and 4 Zr", "area_angstrom2": 109.4, "film_principal_strains": [-0.0148, -0.0432], "angle_as_laid_between_film_shortest_in_plane_bond_and_face_shortest_repeat_degrees": 11.0, "k_mesh": [3, 3, 1], "crystals": ["ZrSi is indexed in Pnma, with a = 6.993 Å, b = 3.785 Å, c = 5.306 Å, as DFT relaxed it. It started from the Materials Project's entry mp-893, which PET-MAD relaxed first."], "structure_relaxed_by_PET_MAD": {"cell_angstrom": [[-10.306, 0.0, 0.0], [0.0, -10.612, 0.0], [0.0, 0.0, 28.362]], "elements": ["Si", "Si", "Si", "Si", "Zr", "Zr", "Zr", "Zr", "Zr", "Zr", "Zr", "Zr", "Si", "Si", "Si", "Si", "Si", "Si", "Si", "Si", "Zr", "Zr", "Zr", "Zr", "Zr", "Zr", "Zr", "Zr", "Si", "Si", "Si", "Si", "Si", "Si", "Si", "Si", "Zr", "Zr", "Zr", "Zr", "Zr", "Zr", "Zr", "Zr", "Si", "Si", "Si", "Si", "Si", "Si", "Si", "Si", "Zr", "Zr", "Zr", "Zr", "Zr", "Zr", "Zr", "Zr", "Si", "Si", "Si", "Si", "Ti", "Ti", "Ti", "Ti", "Ti", "Ti", "Ti", "Ti", "Ti", "Ti", "Ti", "Ti", "Ti", "N", "N", "N", "N", "N", "N", "N", "N", "N", "N", "N", "N", "N", "Ti", "Ti", "Ti", "Ti", "Ti", "Ti", "Ti", "Ti", "Ti", "Ti", "Ti", "Ti", "Ti", "N", "N", "N", "N", "N", "N", "N", "N", "N", "N", "N", "N", "N", "Ti", "Ti", "Ti", "Ti", "Ti", "Ti", "Ti", "Ti", "Ti", "Ti", "Ti", "Ti", "Ti", "N", "N", "N", "N", "N", "N", "N", "N", "N", "N", "N", "N", "N", "Ti", "Ti", "Ti", "Ti", "Ti", "Ti", "Ti", "Ti", "Ti", "Ti", "Ti", "Ti", "Ti", "N", "N", "N", "N", "N", "N", "N", "N", "N", "N", "N", "N", "N"], "positions_angstrom": [[-3.272, -3.408, 5.5], [-3.272, -8.714, 5.5], [-8.425, -4.552, 5.5], [-8.425, -9.858, 5.5], [-0.593, -3.302, 5.85], [-0.593, -8.608, 5.85], [-5.746, -4.658, 5.85], [-5.746, -9.964, 5.85], [-2.663, -0.666, 6.326], [-2.663, -5.972, 6.326], [-7.816, -1.987, 6.326], [-7.816, -7.293, 6.326], [-5.083, -1.957, 6.205], [-5.083, -7.263, 6.205], [-10.236, -0.697, 6.206], [-10.236, -6.003, 6.206], [-6.059, -3.343, 8.141], [-6.059, -8.65, 8.141], [-0.906, -4.616, 8.142], [-0.906, -9.922, 8.142], [-3.336, -3.307, 8.307], [-3.336, -8.613, 8.307], [-8.488, -4.652, 8.307], [-8.488, -9.958, 8.307], [-5.422, -0.662, 8.825], [-5.422, -5.969, 8.825], [-0.268, -1.991, 8.825], [-0.268, -7.297, 8.825], [-7.848, -1.926, 8.988], [-7.848, -7.232, 8.988], [-2.694, -0.727, 8.988], [-2.694, -6.033, 8.988], [-8.797, -3.389, 10.673], [-8.774, -8.68, 10.754], [-3.638, -4.598, 10.763], [-3.635, -9.907, 10.684], [-6.06, -3.326, 10.9], [-6.065, -8.625, 10.886], [-0.923, -4.644, 10.904], [-0.891, -9.965, 10.869], [-8.12, -0.661, 11.401], [-8.109, -5.968, 11.443], [-2.972, -2.015, 11.395], [-2.952, -7.322, 11.319], [-0.255, -1.957, 11.555], [-0.213, -7.234, 11.563], [-5.397, -0.708, 11.564], [-5.387, -6.03, 11.593], [-6.38, -4.673, 13.378], [-6.315, -9.94, 13.371], [-1.212, -3.343, 13.448], [-1.167, -8.672, 13.273], [-8.811, -3.345, 13.304], [-8.788, -8.571, 13.62], [-3.651, -4.693, 13.683], [-3.577, -9.965, 13.375], [-0.561, -0.581, 13.934], [-0.643, -5.972, 13.93], [-5.732, -2.089, 13.945], [-5.667, -7.389, 13.968], [-3.023, -1.927, 14.086], [-3.009, -7.332, 13.883], [-8.119, -0.757, 14.136], [-8.155, -5.962, 14.369], [-15.339, -9.547, 16.481], [-8.978, -10.343, 16.426], [-6.67, -11.911, 16.604], [-12.956, -11.167, 16.406], [-10.531, -12.848, 16.54], [-8.171, -14.385, 16.542], [-5.806, -15.948, 16.327], [-14.486, -13.561, 16.473], [-12.121, -15.185, 16.536], [-9.726, -16.905, 16.557], [-7.397, -7.907, 16.473], [-13.712, -17.634, 16.348], [-11.39, -8.698, 15.903], [-13.324, -9.134, 16.426], [-6.997, -9.906, 16.576], [-14.97, -11.538, 16.459], [-10.963, -10.778, 16.249], [-8.597, -12.392, 16.63], [-6.196, -13.92, 16.352], [-14.104, -15.576, 16.268], [-12.512, -13.199, 16.585], [-10.147, -14.824, 16.477], [-7.785, -16.43, 16.451], [-5.422, -7.455, 16.278], [-11.686, -17.247, 16.334], [-9.382, -8.342, 16.339], [-5.4, -7.447, 18.5], [-9.386, -8.301, 18.581], [-7.0, -9.897, 18.651], [-13.312, -9.092, 18.556], [-10.966, -10.716, 18.557], [-8.584, -12.364, 18.676], [-6.185, -14.006, 18.586], [-14.915, -11.538, 18.62], [-12.547, -13.184, 18.652], [-10.165, -14.83, 18.631], [-7.77, -16.456, 18.619], [-14.131, -15.637, 18.538], [-11.748, -17.288, 18.577], [-15.306, -9.493, 18.562], [-8.986, -10.324, 18.591], [-6.592, -11.956, 18.646], [-12.935, -11.136, 18.565], [-10.563, -12.772, 18.611], [-8.174, -14.416, 18.598], [-5.796, -16.035, 18.523], [-14.524, -13.59, 18.594], [-12.148, -15.24, 18.599], [-9.764, -16.871, 18.614], [-7.386, -7.871, 18.58], [-13.725, -17.673, 18.524], [-11.35, -8.697, 18.561], [-15.314, -9.508, 20.749], [-8.972, -10.324, 20.749], [-6.593, -11.957, 20.749], [-12.936, -11.141, 20.749], [-10.557, -12.773, 20.749], [-8.179, -14.406, 20.749], [-5.8, -16.039, 20.749], [-14.521, -13.59, 20.749], [-12.143, -15.222, 20.749], [-9.764, -16.855, 20.749], [-7.386, -7.875, 20.749], [-13.728, -17.671, 20.749], [-11.35, -8.692, 20.749], [-13.332, -9.1, 20.749], [-6.99, -9.916, 20.749], [-14.918, -11.549, 20.749], [-10.954, -10.732, 20.749], [-8.575, -12.365, 20.749], [-6.197, -13.998, 20.749], [-14.125, -15.631, 20.749], [-12.539, -13.182, 20.749], [-10.161, -14.814, 20.749], [-7.782, -16.447, 20.749], [-5.404, -7.467, 20.749], [-11.746, -17.263, 20.749], [-9.368, -8.284, 20.749], [-5.404, -7.467, 22.862], [-9.368, -8.284, 22.862], [-6.99, -9.916, 22.862], [-13.332, -9.1, 22.862], [-10.954, -10.733, 22.862], [-8.575, -12.365, 22.862], [-6.197, -13.998, 22.862], [-14.918, -11.549, 22.862], [-12.539, -13.182, 22.862], [-10.161, -14.814, 22.862], [-7.782, -16.447, 22.862], [-14.125, -15.631, 22.862], [-11.746, -17.263, 22.862], [-15.314, -9.508, 22.862], [-8.972, -10.324, 22.862], [-6.593, -11.957, 22.862], [-12.936, -11.141, 22.862], [-10.557, -12.773, 22.862], [-8.179, -14.406, 22.862], [-5.8, -16.039, 22.862], [-14.521, -13.59, 22.862], [-12.143, -15.222, 22.862], [-9.764, -16.855, 22.862], [-7.386, -7.875, 22.862], [-13.728, -17.671, 22.862], [-11.35, -8.692, 22.862]]}, "structure_relaxed_by_DFT": {"cell_angstrom": [[-10.306, 0.0, 0.0], [0.0, -10.612, 0.0], [0.0, 0.0, 28.362]], "elements": ["Si", "Si", "Si", "Si", "Zr", "Zr", "Zr", "Zr", "Zr", "Zr", "Zr", "Zr", "Si", "Si", "Si", "Si", "Si", "Si", "Si", "Si", "Zr", "Zr", "Zr", "Zr", "Zr", "Zr", "Zr", "Zr", "Si", "Si", "Si", "Si", "Si", "Si", "Si", "Si", "Zr", "Zr", "Zr", "Zr", "Zr", "Zr", "Zr", "Zr", "Si", "Si", "Si", "Si", "Si", "Si", "Si", "Si", "Zr", "Zr", "Zr", "Zr", "Zr", "Zr", "Zr", "Zr", "Si", "Si", "Si", "Si", "Ti", "Ti", "Ti", "Ti", "Ti", "Ti", "Ti", "Ti", "Ti", "Ti", "Ti", "Ti", "Ti", "N", "N", "N", "N", "N", "N", "N", "N", "N", "N", "N", "N", "N", "Ti", "Ti", "Ti", "Ti", "Ti", "Ti", "Ti", "Ti", "Ti", "Ti", "Ti", "Ti", "Ti", "N", "N", "N", "N", "N", "N", "N", "N", "N", "N", "N", "N", "N", "Ti", "Ti", "Ti", "Ti", "Ti", "Ti", "Ti", "Ti", "Ti", "Ti", "Ti", "Ti", "Ti", "N", "N", "N", "N", "N", "N", "N", "N", "N", "N", "N", "N", "N", "Ti", "Ti", "Ti", "Ti", "Ti", "Ti", "Ti", "Ti", "Ti", "Ti", "Ti", "Ti", "Ti", "N", "N", "N", "N", "N", "N", "N", "N", "N", "N", "N", "N", "N"], "positions_angstrom": [[-3.272, -3.408, 5.5], [-3.272, -8.714, 5.5], [-8.425, -4.552, 5.5], [-8.425, -9.858, 5.5], [-0.593, -3.302, 5.85], [-0.593, -8.608, 5.85], [-5.746, -4.658, 5.85], [-5.746, -9.964, 5.85], [-2.663, -0.666, 6.326], [-2.663, -5.972, 6.326], [-7.816, -1.987, 6.326], [-7.816, -7.293, 6.326], [-5.083, -1.957, 6.205], [-5.083, -7.263, 6.205], [-10.236, -0.697, 6.206], [-10.236, -6.003, 6.206], [-6.059, -3.343, 8.141], [-6.059, -8.65, 8.141], [-0.906, -4.616, 8.142], [-0.906, -9.922, 8.142], [-3.336, -3.307, 8.307], [-3.336, -8.613, 8.307], [-8.488, -4.652, 8.307], [-8.488, -9.958, 8.307], [-5.422, -0.662, 8.825], [-5.422, -5.969, 8.825], [-0.268, -1.991, 8.825], [-0.268, -7.297, 8.825], [-7.848, -1.926, 8.988], [-7.848, -7.232, 8.988], [-2.694, -0.727, 8.988], [-2.694, -6.033, 8.988], [-8.844, -3.387, 10.682], [-8.819, -8.695, 10.726], [-3.681, -4.597, 10.762], [-3.688, -9.91, 10.666], [-6.105, -3.342, 10.924], [-6.115, -8.642, 10.895], [-0.972, -4.634, 10.908], [-0.939, -9.959, 10.871], [-8.203, -0.667, 11.384], [-8.179, -5.973, 11.388], [-3.052, -2.014, 11.371], [-3.029, -7.336, 11.317], [-0.336, -1.961, 11.56], [-0.291, -7.249, 11.536], [-5.486, -0.717, 11.557], [-5.454, -6.036, 11.595], [-6.471, -4.682, 13.457], [-6.406, -9.941, 13.411], [-1.278, -3.371, 13.524], [-1.267, -8.7, 13.28], [-8.903, -3.343, 13.32], [-8.873, -8.611, 13.512], [-3.715, -4.703, 13.649], [-3.692, -9.989, 13.312], [-0.631, -0.592, 13.941], [-0.769, -6.028, 13.88], [-5.811, -2.091, 13.918], [-5.742, -7.376, 13.984], [-3.1, -1.917, 14.076], [-3.107, -7.354, 13.903], [-8.198, -0.786, 14.152], [-8.341, -6.027, 14.135], [-15.352, -9.476, 16.383], [-9.002, -10.284, 16.414], [-6.67, -11.846, 16.533], [-12.97, -11.112, 16.392], [-10.53, -12.804, 16.443], [-8.15, -14.341, 16.451], [-5.81, -15.916, 16.364], [-14.502, -13.517, 16.455], [-12.132, -15.135, 16.443], [-9.721, -16.819, 16.491], [-7.424, -7.838, 16.44], [-13.729, -17.574, 16.343], [-11.39, -8.648, 15.914], [-13.324, -9.056, 16.482], [-7.011, -9.844, 16.546], [-14.975, -11.478, 16.443], [-10.98, -10.717, 16.26], [-8.598, -12.34, 16.62], [-6.194, -13.871, 16.362], [-14.114, -15.53, 16.28], [-12.517, -13.148, 16.558], [-10.134, -14.775, 16.47], [-7.771, -16.368, 16.542], [-5.439, -7.399, 16.288], [-11.694, -17.193, 16.326], [-9.404, -8.278, 16.36], [-5.407, -7.399, 18.458], [-9.399, -8.245, 18.557], [-7.013, -9.842, 18.593], [-13.325, -9.033, 18.525], [-10.98, -10.668, 18.488], [-8.598, -12.308, 18.614], [-6.195, -13.943, 18.547], [-14.92, -11.478, 18.552], [-12.553, -13.125, 18.583], [-10.166, -14.773, 18.571], [-7.775, -16.402, 18.587], [-14.127, -15.58, 18.507], [-11.754, -17.236, 18.506], [-15.32, -9.437, 18.528], [-8.998, -10.271, 18.572], [-6.603, -11.896, 18.603], [-12.945, -11.083, 18.553], [-10.573, -12.715, 18.57], [-8.182, -14.354, 18.574], [-5.794, -15.982, 18.523], [-14.531, -13.533, 18.57], [-12.147, -15.185, 18.552], [-9.773, -16.812, 18.582], [-7.396, -7.82, 18.555], [-13.734, -17.618, 18.529], [-11.359, -8.646, 18.546], [-15.323, -9.457, 20.727], [-8.98, -10.274, 20.727], [-6.602, -11.906, 20.727], [-12.944, -11.09, 20.727], [-10.566, -12.722, 20.727], [-8.188, -14.355, 20.727], [-5.809, -15.988, 20.727], [-14.53, -13.539, 20.727], [-12.152, -15.172, 20.727], [-9.773, -16.804, 20.727], [-7.395, -7.824, 20.727], [-13.737, -17.62, 20.727], [-11.359, -8.641, 20.727], [-13.341, -9.049, 20.727], [-6.998, -9.865, 20.727], [-14.926, -11.498, 20.727], [-10.962, -10.682, 20.727], [-8.584, -12.314, 20.727], [-6.206, -13.947, 20.727], [-14.134, -15.58, 20.727], [-12.548, -13.131, 20.727], [-10.17, -14.763, 20.727], [-7.791, -16.396, 20.727], [-5.413, -7.416, 20.727], [-11.755, -17.212, 20.727], [-9.377, -8.233, 20.727], [-5.413, -7.416, 22.84], [-9.377, -8.233, 22.84], [-6.998, -9.865, 22.84], [-13.341, -9.049, 22.84], [-10.962, -10.682, 22.84], [-8.584, -12.314, 22.84], [-6.206, -13.947, 22.84], [-14.926, -11.498, 22.84], [-12.548, -13.131, 22.84], [-10.17, -14.763, 22.84], [-7.791, -16.396, 22.84], [-14.134, -15.58, 22.84], [-11.755, -17.212, 22.84], [-15.323, -9.457, 22.84], [-8.98, -10.274, 22.84], [-6.602, -11.906, 22.84], [-12.944, -11.09, 22.84], [-10.566, -12.722, 22.84], [-8.188, -14.355, 22.84], [-5.809, -15.988, 22.84], [-14.53, -13.539, 22.84], [-12.152, -15.172, 22.84], [-9.773, -16.804, 22.84], [-7.395, -7.824, 22.84], [-13.737, -17.62, 22.84], [-11.359, -8.641, 22.84]]}, "run_times": ["search of a film's placings with PET-MAD (168 atoms): 116 s on 16 vCPUs (AMD EPYC).", "r²SCAN+rVV10 relaxation of a slab, 5 runs (64 to 168 atoms): 67 to 1,008 s each on 16 vCPUs (AMD EPYC, Intel Xeon)."]}